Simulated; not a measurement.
{"formula": "K3Na2ReO6", "space_group": "C2/m", "property": "band gap", "method": {"name": "HSE06, without phonons or spin–orbit coupling, but for the values that name the coupling", "program": "dft", "known_error": "In our tests on 25 oxides of early transition metals to which it gave 2 to 4 eV, HSE06 missed the measured gap, mostly an edge of absorption, by 0.4 eV on average, and was usually too wide."}, "notes": ["The change that spin–orbit coupling makes to the gap is from HSE06 made self-consistent with it.", "Coordinates of k are in the reciprocal axes of the conventional cell."], "values": {"band_gap_eV": 3.68, "gap_type": "indirect", "valence_top_at": "zone-boundary point k = (0, 1, 0.5)", "conduction_bottom_at": "zone-boundary point k = (0, 1, 0)", "least_direct_gap_eV": 3.76, "least_direct_gap_at": "zone-boundary point k = (0.5, 0.5, −0.5)", "band_gap_with_spin_orbit_eV": 3.61, "least_direct_gap_with_spin_orbit_eV": 3.69}, "structure": {"cell": {"a": 5.822, "b": 10.031, "c": 6.163, "beta": 108.08}, "sites": [["K", "2a", 0, 0, 0], ["K", "4g", 0, 0.3228, 0], ["Na", "4h", 0, 0.1658, 0.5], ["Re", "2d", 0, 0.5, 0.5], ["O", "4i", 0.2977, 0, 0.6888], ["O", "8j", 0.196, 0.3658, 0.6838]], "relaxed_in": "r²SCAN", "starting_structure": "a calculated one from the Open Quantum Materials Database"}, "ground_state": {"method": "r²SCAN", "program": "dft", "energy_above_hull_meV_per_atom": 9, "band_gap_eV": 2.68, "band_gap_with_spin_orbit_eV": 2.62, "magnetic_order": "none"}, "run_times": {"this_property": ["HSE06 single point with band energies, 2 runs (12 atoms): 12 s (3×3×3 k-mesh, bands at 3 k-points) and 19 s (63 k-points, bands at 5 k-points) on 16 vCPUs (Intel Xeon).", "HSE06+SOC single point with band energies (12 atoms, 3×3×3 k-mesh, bands at 3 k-points): 65 s on 16 vCPUs (Intel Xeon).", "Together these used 26 vCPU-minutes."]}}